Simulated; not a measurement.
{"material": "amorphous Al₀.₆Zr₀.₄O₁.₇ on Ge", "family": "amorphous insulators on silicon, germanium and other cubic channels", "design": {"channel": "Ge", "host": "Al", "guest": "Zr", "share": 0.4, "nitrogen": 0}, "what": "one cell of amorphous Al₀.₆Zr₀.₄O₁.₇", "formula": "Al24Zr16O68", "method": "Quenched from the melt with the learned potential PET-MAD, which also gave the vibrations, and relaxed with its cell in r²SCAN (our DFT code). The gap with vibrations is from one snapshot, so its difference from the gap at rest is noisy. A gap is at Γ. It passes over one filled level for every 20 anions, and up to as many empty ones that are spread over fewer than ten atoms. The optical permittivity is from r²SCAN in VASP.", "check_against_measurements": {"summary": "This method failed its check, against internal photoemission from one group on 12 channels and photoemission from seven groups on silicon. Between channels, a change in the insulator's conduction edge over the channel's valence edge was 0.68 eV off (root mean square), where 0.5 was allowed and predicting no change gives 0.70. A change of insulator was 0.69 eV off for electrons, against 0.64, and 0.87 for holes, against 0.92. Without silica, both were about twice as far off as predicting no change. Against internal photoemission, the conduction edges of insulators other than silica lay 0.5 eV too low on silicon, on average, and 0.5 eV too high on germanium. Barriers for holes were 0.7 eV too high on average, and Al₂O₃'s and HfO₂'s on silicon 0.9 to 2.3 eV too high. Nine of the alloy channels weren't compared, SiGe among them. The channel's gap, which the barrier for electrons subtracts, is unchecked, as are the density, the permittivity and the bonds.", "properties": {}}, "caveats": ["By our own rule, a cell is partly crystallised if its cations' strongest Bragg peak is over half a perfect crystal's. Glassy ones have 0.15 to 0.4 of it, and some lie between.", "The hybrid's gaps of these glasses can miss those of real films by about 2 eV either way. Silica's is 9.9 eV against a measured 8.9 (Afanas'ev and Stesmans, 2000)."], "quench_ps": 14.4, "partly_crystallised": false, "density_g_cm3": 3.977, "optical_permittivity_zz": 3.393, "gap_ev": {"r2scan": 4.849, "hse06": 5.981, "dielectric_dependent_pbe0": 7.194, "dielectric_dependent_pbe0_with_vibrations": 6.658}, "cations": {"Al": {"anions_around": 4.542, "median_bond_angstrom": 1.811}, "Zr": {"anions_around": 6.5, "median_bond_angstrom": 2.137}}, "largest_force_left_ev_angstrom": 0.053, "structure_from_learned_potential": {"lattice_angstrom": [[11.071, 0.0, 0.0], [0.0, 11.071, 0.0], [0.0, 0.0, 11.071]], "sites_fractional": [["Zr", 0.4476, 0.1339, 0.4274], ["O", 0.628, 0.9193, 0.9982], ["O", 0.0884, 0.5013, 0.5301], ["Zr", 0.2947, 0.8282, 0.3982], ["Al", 0.2495, 0.4532, 0.5466], ["Zr", 0.0494, 0.9818, 0.8228], ["O", 0.006, 0.3854, 0.748], ["Al", 0.378, 0.5405, 0.294], ["Al", 0.3067, 0.8845, 0.9767], ["O", 0.9763, 0.0543, 0.9895], ["Al", 0.6075, 0.5208, 0.7447], ["O", 0.6494, 0.6356, 0.1829], ["O", 0.5776, 0.8622, 0.2205], ["Al", 0.9321, 0.7607, 0.3697], ["Al", 0.2668, 0.1408, 0.9387], ["Al", 0.5599, 0.4348, 0.5055], ["Zr", 0.1054, 0.6817, 0.604], ["O", 0.4065, 0.121, 0.241], ["Al", 0.4836, 0.5379, 0.9951], ["O", 0.4978, 0.6398, 0.7221], ["O", 0.512, 0.4983, 0.3623], ["O", 0.3664, 0.8465, 0.829], ["O", 0.5431, 0.6956, 0.9664], ["Zr", 0.8179, 0.9521, 0.0121], ["O", 0.1814, 0.3143, 0.5998], ["O", 0.7669, 0.007, 0.1807], ["Al", 0.7626, 0.1894, 0.7738], ["O", 0.763, 0.2903, 0.2266], ["O", 0.2944, 0.3823, 0.7963], ["O", 0.102, 0.4798, 0.9454], ["O", 0.926, 0.653, 0.4852], ["O", 0.6132, 0.0889, 0.331], ["O", 0.4015, 0.9655, 0.4487], ["O", 0.6667, 0.5715, 0.5084], ["Zr", 0.5603, 0.0486, 0.8761], ["O", 0.8509, 0.4406, 0.5961], ["O", 0.4069, 0.432, 0.5859], ["O", 0.6047, 0.1753, 0.7491], ["O", 0.1279, 0.2173, 0.8913], ["Al", 0.6541, 0.87, 0.607], ["O", 0.3406, 0.5911, 0.9099], ["O", 0.951, 0.9288, 0.6634], ["O", 0.5821, 0.2844, 0.4427], ["Zr", 0.9081, 0.0487, 0.5331], ["Al", 0.699, 0.2234, 0.3581], ["O", 0.9556, 0.3022, 0.0866], ["O", 0.7248, 0.9959, 0.5346], ["Zr", 0.5505, 0.0387, 0.1524], ["O", 0.6082, 0.3901, 0.6556], ["Al", 0.8908, 0.7943, 0.7373], ["O", 0.7565, 0.5592, 0.7669], ["O", 0.6151, 0.167, 0.0317], ["Al", 0.9987, 0.4533, 0.0663], ["O", 0.2453, 0.5778, 0.6625], ["O", 0.3867, 0.1759, 0.6026], ["Zr", 0.0651, 0.5417, 0.3477], ["O", 0.8713, 0.1893, 0.6596], ["O", 0.0589, 0.1468, 0.5204], ["O", 0.2598, 0.8077, 0.5771], ["O", 0.4019, 0.6977, 0.3292], ["O", 0.264, 0.1768, 0.4153], ["O", 0.2375, 0.771, 0.0581], ["Al", 0.26, 0.8895, 0.7113], ["O", 0.8498, 0.5088, 0.0755], ["O", 0.4168, 0.9888, 0.0275], ["O", 0.7581, 0.0583, 0.8651], ["O", 0.9595, 0.6557, 0.7078], ["O", 0.2093, 0.9304, 0.2786], ["Al", 0.8138, 0.6444, 0.1596], ["Al", 0.3639, 0.5324, 0.7617], ["Al", 0.6261, 0.7723, 0.0871], ["Zr", 0.7268, 0.3362, 0.0487], ["O", 0.5946, 0.8209, 0.468], ["O", 0.2044, 0.9927, 0.9246], ["Al", 0.0541, 0.1786, 0.0542], ["Zr", 0.2148, 0.1031, 0.2583], ["O", 0.1286, 0.8204, 0.7697], ["Al", 0.9231, 0.2534, 0.2701], ["O", 0.2011, 0.0377, 0.6863], ["Al", 0.2173, 0.1589, 0.5744], ["O", 0.4038, 0.1625, 0.8625], ["O", 0.7902, 0.7745, 0.0695], ["O", 0.9844, 0.3743, 0.3604], ["Al", 0.5047, 0.7647, 0.8202], ["Zr", 0.5983, 0.6713, 0.3617], ["O", 0.5037, 0.4539, 0.8475], ["Al", 0.8109, 0.6047, 0.5937], ["O", 0.9128, 0.9186, 0.3937], ["O", 0.8459, 0.1823, 0.4037], ["O", 0.2173, 0.1749, 0.087], ["O", 0.2544, 0.4918, 0.3808], ["O", 0.7706, 0.7516, 0.3301], ["O", 0.112, 0.5063, 0.1693], ["O", 0.578, 0.893, 0.748], ["Zr", 0.2237, 0.5979, 0.0434], ["O", 0.1204, 0.724, 0.4096], ["O", 0.9158, 0.8589, 0.8786], ["O", 0.7633, 0.7627, 0.6477], ["Al", 0.8544, 0.4332, 0.7593], ["Zr", 0.7232, 0.9281, 0.3484], ["Al", 0.139, 0.3669, 0.8306], ["O", 0.3757, 0.5359, 0.1318], ["O", 0.7867, 0.3242, 0.862], ["O", 0.5945, 0.4379, 0.0559], ["Zr", 0.9936, 0.3288, 0.5601], ["O", 0.0365, 0.1484, 0.2248], ["O", 0.953, 0.6599, 0.2438], ["Zr", 0.455, 0.2909, 0.7256]]}, "structure_after_r2scan": {"lattice_angstrom": [[11.291, -0.323, 0.199], [-0.323, 10.932, -0.026], [0.199, -0.026, 10.821]], "sites_fractional": [["Zr", 0.4466, 0.1419, 0.4328], ["O", 0.6231, 0.9227, 0.0041], ["O", 0.0848, 0.4996, 0.527], ["Zr", 0.3016, 0.8292, 0.3907], ["Al", 0.244, 0.4528, 0.538], ["Zr", 0.0561, 0.9807, 0.8275], ["O", 0.9992, 0.3879, 0.7497], ["Al", 0.3726, 0.5313, 0.2885], ["Al", 0.2995, 0.8901, 0.9869], ["O", 0.9712, 0.0627, 0.9869], ["Al", 0.6084, 0.5244, 0.7677], ["O", 0.6315, 0.6254, 0.1604], ["O", 0.5774, 0.8561, 0.2273], ["Al", 0.9088, 0.7546, 0.3588], ["Al", 0.2621, 0.1517, 0.9395], ["Al", 0.5546, 0.4374, 0.5085], ["Zr", 0.1093, 0.6837, 0.6025], ["O", 0.411, 0.1338, 0.2454], ["Al", 0.5303, 0.5328, 0.0399], ["O", 0.5081, 0.632, 0.7145], ["O", 0.5007, 0.492, 0.3611], ["O", 0.3716, 0.8778, 0.8314], ["O", 0.5364, 0.695, 0.97], ["Zr", 0.8115, 0.959, 0.0034], ["O", 0.1753, 0.3207, 0.6259], ["O", 0.7678, 0.0098, 0.1812], ["Al", 0.7529, 0.1871, 0.7686], ["O", 0.7734, 0.2858, 0.2325], ["O", 0.305, 0.3958, 0.8093], ["O", 0.1105, 0.4798, 0.932], ["O", 0.9269, 0.6506, 0.4756], ["O", 0.6129, 0.0862, 0.34], ["O", 0.4093, 0.9682, 0.4528], ["O", 0.6691, 0.5654, 0.4941], ["Zr", 0.5487, 0.0309, 0.8717], ["O", 0.8453, 0.4364, 0.5967], ["O", 0.3999, 0.4394, 0.5862], ["O", 0.5971, 0.1695, 0.7488], ["O", 0.1307, 0.2164, 0.882], ["Al", 0.6548, 0.8551, 0.6131], ["O", 0.3374, 0.6402, 0.8629], ["O", 0.9649, 0.9227, 0.6581], ["O", 0.5885, 0.2871, 0.4493], ["Zr", 0.9089, 0.0416, 0.5342], ["Al", 0.7053, 0.2216, 0.3681], ["O", 0.9627, 0.3069, 0.0889], ["O", 0.7275, 0.9871, 0.5415], ["Zr", 0.5492, 0.0398, 0.1577], ["O", 0.5945, 0.3989, 0.6658], ["Al", 0.8905, 0.7893, 0.7338], ["O", 0.7579, 0.5621, 0.7698], ["O", 0.6216, 0.1603, 0.0328], ["Al", 0.0028, 0.463, 0.0572], ["O", 0.2429, 0.5797, 0.6482], ["O", 0.3801, 0.1869, 0.6114], ["Zr", 0.0644, 0.5473, 0.3396], ["O", 0.8654, 0.1871, 0.6541], ["O", 0.0591, 0.1505, 0.5236], ["O", 0.2615, 0.8154, 0.5766], ["O", 0.4001, 0.6907, 0.3262], ["O", 0.266, 0.1852, 0.4225], ["O", 0.2446, 0.7589, 0.0617], ["Al", 0.2644, 0.8988, 0.7128], ["O", 0.8533, 0.5106, 0.0635], ["O", 0.4173, 0.9828, 0.0429], ["O", 0.7488, 0.051, 0.854], ["O", 0.9618, 0.6545, 0.7078], ["O", 0.2212, 0.9401, 0.2781], ["Al", 0.8098, 0.6464, 0.1483], ["Al", 0.364, 0.5404, 0.7344], ["Al", 0.621, 0.7767, 0.0833], ["Zr", 0.7327, 0.323, 0.0537], ["O", 0.5943, 0.8095, 0.4713], ["O", 0.1989, 0.9978, 0.9474], ["Al", 0.0575, 0.1854, 0.0549], ["Zr", 0.2189, 0.1155, 0.2588], ["O", 0.1359, 0.8228, 0.7796], ["Al", 0.9268, 0.2496, 0.2673], ["O", 0.1998, 0.0426, 0.6926], ["Al", 0.2129, 0.1671, 0.5824], ["O", 0.4032, 0.1595, 0.8731], ["O", 0.7812, 0.7772, 0.0614], ["O", 0.9837, 0.3734, 0.3602], ["Al", 0.4739, 0.747, 0.8282], ["Zr", 0.5888, 0.6659, 0.3554], ["O", 0.5223, 0.4585, 0.8884], ["Al", 0.8057, 0.5974, 0.5841], ["O", 0.9031, 0.9117, 0.3885], ["O", 0.8465, 0.1718, 0.404], ["O", 0.2191, 0.1997, 0.0879], ["O", 0.2474, 0.4749, 0.3716], ["O", 0.7604, 0.7408, 0.309], ["O", 0.1161, 0.5184, 0.1586], ["O", 0.5753, 0.8745, 0.7543], ["Zr", 0.2471, 0.5881, 0.0179], ["O", 0.1429, 0.7129, 0.4073], ["O", 0.9125, 0.8611, 0.8757], ["O", 0.7692, 0.7569, 0.6392], ["Al", 0.8555, 0.4416, 0.7635], ["Zr", 0.7189, 0.9293, 0.3476], ["Al", 0.1428, 0.366, 0.8077], ["O", 0.3837, 0.527, 0.1225], ["O", 0.7814, 0.3232, 0.8589], ["O", 0.6024, 0.4072, 0.0984], ["Zr", 0.9864, 0.3288, 0.561], ["O", 0.0404, 0.1476, 0.2256], ["O", 0.949, 0.6605, 0.2332], ["Zr", 0.4539, 0.2933, 0.7426]]}, "run_times": ["r²SCAN and HSE06 on the channel's crystal in our DFT code (8 atoms): 44 s on 16 vCPUs (Intel Xeon).", "melt, quench and vibrations of the glass with PET-MAD, 6 runs (108 atoms): 985 to 3,198 s each on 4 vCPUs (AMD EPYC, Intel Xeon).", "r²SCAN relaxation of the glass in our DFT code, 6 runs (108 atoms): 69 to 282 s each on 16 vCPUs (AMD EPYC, Intel Xeon).", "levels of the glass in our DFT code, once with HSE06 and twice with dielectric-dependent PBE0, 6 runs (108 atoms): 236 to 320 s each on 16 vCPUs (AMD EPYC).", "melt and quench of the insulator on the channel with PET-MAD, 10 runs (239 atoms): 678 to 1,174 s each on 16 vCPUs (AMD EPYC, Intel Xeon).", "r²SCAN relaxation of the stack in our DFT code, 10 runs (239 atoms): 164 to 613 s each on 16 vCPUs (AMD EPYC, Intel Xeon)."]}